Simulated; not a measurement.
{"formula": "Ge2TeS", "space_group": "P2_1/m", "property": "lattice thermal conductivity", "of": {"temperature_K": 300}, "method": {"name": "the phonons' Boltzmann equation with three-phonon, four-phonon and isotope scattering, and wave-like tunnelling between branches, on forces from r²SCAN", "program": "The DFT code, phono3py 4.13 and FourPhonon 1.3, with our own scripts for the force constants", "known_error": "In our test of r²SCAN near 300 K on 7 crystals with such strongly damped phonons, it was typically a factor of 1.4 from the measured value, and mostly too low."}, "notes": ["The crystal is taken as perfectly ordered, and any mixing of its elements on one kind of site, as in a solid solution, would usually lower the conductivity, and greatly if their masses differ widely.", "The conductivity is a mean over directions, for the perfect lattice as it is at 0 K, whether or not that survives to this temperature.", "The force constants were fitted to the forces in 178 randomly displaced supercells, with Born charges found by perturbation theory with r²SCAN.", "The strongest bonds set the cubic forces' share, which says little of a loosely held atom.", "The carriers' medians are weighted by the heat that each mode carries, and that of the free path needn't be the product of the other two. These medians follow whichever modes still carry the heat, so more scattering can raise them.", "The carriers' speed along a direction is only its part that way, and the figures that name no direction are of the mean.", "Branches are counted from the lowest at each wavevector.", "The phonons' mesh has 1,309 wavevectors, and a listed mode's share of the heat is that of all its equivalent wavevectors together. The modes nearest Γ also stand for the longer waves that the mesh misses, so their shares, and those of the lowest frequencies, depend on the mesh. The four-phonon rates are sampled at random, so the lifetime and share of a mode that is scattered mostly that way can be far off.", "Tunnelling between branches is in the conductivity, and is left out of the shares of the heat and of the medians.", "The grains' walls are taken to scatter every phonon. The values by axis within one grain have the bulk crystal's tunnelling.", "An element's sites are numbered in the order in which the structure lists them.", "Wavevectors q are in the reciprocal axes of the conventional cell.", "The values leave out spin–orbit coupling."], "caution": "Some of these results are doubtful; see the notes after them.", "values": {"conductivity_W_per_m_K": 1.1, "conductivity_by_axis_W_per_m_K": {"a": 1.3, "b": 1.7, "c": 0.47}, "principal_conductivities_W_per_m_K": [0.45, 1.3, 1.7], "isotopically_pure_conductivity_W_per_m_K": 1.1, "conductivity_in_100_nm_grains_W_per_m_K": 1.1, "conductivity_by_axis_within_one_100_nm_grain_W_per_m_K": {"a": 1.2, "b": 1.6, "c": 0.44}, "frequency_below_which_heat_is_carried_in_100_nm_grains_cm-1": {"50%": 51, "90%": 106}, "percent_of_heat_by_the_lowest_three_branches_in_100_nm_grains": 52, "lattice_thermal_diffusivity_mm2_per_s": 0.72, "isochoric_heat_capacity_MJ_per_m3_K": 1.58, "heat_carriers": {"median_free_path_nm": 4.1, "median_speed_km_per_s": 1.5, "median_lifetime_ps": 2.9, "percent_of_heat_capacity_that_carries_half_the_heat": 5.4}, "heat_carriers_along_the_best_direction": {"median_speed_km_per_s": 1.3, "median_lifetime_ps": 3.1, "percent_of_heat_capacity_that_carries_half_the_heat": 3.1}, "heat_carriers_along_the_worst_direction": {"median_speed_km_per_s": 0.9, "median_lifetime_ps": 3.5, "percent_of_heat_capacity_that_carries_half_the_heat": 0.85}, "frequency_below_which_heat_is_carried_cm-1": {"50%": 48, "90%": 104}, "percent_of_heat_by_frequency_cm-1": {"0 to 20": 14, "20 to 40": 26, "40 to 60": 24, "60 to 80": 14, "80 to 100": 10, "100 to 120": 3, "120 to 140": 1, "140 to 160": 2, "over 160": 4}, "percent_of_heat_by_branch": {"1": 18, "2": 21, "3": 17, "4": 6, "5": 6, "6": 3, "7 to 24": 30}, "modes_that_carry_the_most_heat": [{"branch": 3, "at": "q = (0, 1/17, 0)", "equivalent_wavevectors": 2, "frequency_cm-1": 19, "speed_km_per_s": 3.8, "lifetime_ps": 26, "percent_of_heat": 2.3}, {"branch": 3, "at": "q = (0, 1/17, 1/7)", "equivalent_wavevectors": 4, "frequency_cm-1": 27, "speed_km_per_s": 3.6, "lifetime_ps": 9.1, "percent_of_heat": 1.3}, {"branch": 2, "at": "q = (1/11, 0, 0)", "equivalent_wavevectors": 2, "frequency_cm-1": 7, "speed_km_per_s": 1.4, "lifetime_ps": 97, "percent_of_heat": 1.1}, {"branch": 3, "at": "q = (1/11, 1/17, 0)", "equivalent_wavevectors": 4, "frequency_cm-1": 21, "speed_km_per_s": 2.8, "lifetime_ps": 10, "percent_of_heat": 0.9}, {"branch": 3, "at": "q = (1/11, 1/17, −1/7)", "equivalent_wavevectors": 4, "frequency_cm-1": 27, "speed_km_per_s": 3.3, "lifetime_ps": 6.9, "percent_of_heat": 0.8}, {"branch": 2, "at": "q = (2/11, 1/17, 0)", "equivalent_wavevectors": 4, "frequency_cm-1": 23, "speed_km_per_s": 2.8, "lifetime_ps": 11, "percent_of_heat": 0.8}, {"branch": 3, "at": "q = (0, 0, 1/7)", "equivalent_wavevectors": 2, "frequency_cm-1": 13, "speed_km_per_s": 2.4, "lifetime_ps": 17, "percent_of_heat": 0.7}, {"branch": 3, "at": "q = (0, 2/17, 0)", "equivalent_wavevectors": 2, "frequency_cm-1": 37, "speed_km_per_s": 3.4, "lifetime_ps": 11, "percent_of_heat": 0.6}], "heat_capacity_weighted_anharmonic_linewidth_percent_of_frequency": 6.2, "cubic_forces_at_classical_thermal_displacements_percent_of_harmonic": 22, "four_phonon_percent_of_heat_carrying_phonons_scattering": 17, "tunnelling_percent_of_conductivity": 17}, "structure": {"cell": {"a": 5.981, "b": 4.016, "c": 8.498, "beta": 98.33}, "sites": [["Ge", "2e", 0.226, 0.25, 0.4589], ["Ge", "2e", 0.2253, 0.25, 0.9159], ["Te", "2e", 0.7213, 0.25, 0.8564], ["S", "2e", 0.8316, 0.25, 0.3676]], "relaxed_in": "r²SCAN", "starting_structure": "a calculated one from the Alexandria database"}, "ground_state": {"method": "r²SCAN", "program": "dft", "energy_above_hull_meV_per_atom": 106, "magnetic_order": "none"}, "notes_on_the_results": {"notes": ["The direction of the lowest principal value lies 1° from the normal to a and b.", "The conductivity would be 22% higher without four-phonon scattering, and 6% lower in the relaxation-time approximation.", "Our own correction for the longest sound waves, which phono3py's mesh samples poorly, gives 5% of the conductivity.", "Tunnelling isn't calculated again for the mean values without four-phonon scattering, with one isotope of each element and in grains, but is held at 0.20 W/(m K).", "By the fitted force constants, the lowest optical mode at Γ is 36 cm⁻¹, moving the atoms mostly along a, with 89% of its kinetic energy on Ge (72% on Ge2 and 17% on Ge1); and the lowest mode of the waves that double the cell, at q = (0, 0, 1/2), is 18 cm⁻¹, moving the atoms mostly along a, with 58% of its kinetic energy on Ge (52% on Ge2) and 41% on Te. Under 40 cm⁻¹ the fit can be off by tens of cm⁻¹, and can hide a weak instability. But a separate calculation by frozen waves gave 9 cm⁻¹ for the lowest optical mode at Γ and 7 cm⁻¹ for the lowest mode of the waves that double the cell. So at least one of the two calculations is off there, and the conductivity may be too.", "At 300 K its phonons are strongly damped. Heat then also shifts their frequencies, which is left out, and can change the value by a third or more.", "In its harmonic spectrum, by frozen waves, a mode at Γ or on the zone's boundary is too soft, beside the calculation's noise, to be sure of its frequency or that it's real.", "The remaining notes are on the crystal's structure and ground state.", "Without spin–orbit coupling, a narrow gap in r²SCAN of a compound of Sb, Te, Hg or Tl can be too wide as well as too narrow."]}, "run_times": {"this_property": ["Drawing of randomly displaced supercells: 1 s on 4 vCPUs (Intel Xeon).", "r²SCAN single point, 4 runs: from 21 s (24 atoms, 12 k-points) to 27 s (40 atoms, 6 k-points) on 4 vCPUs (AMD EPYC), summing to 98 s.", "r²SCAN single point, 178 runs: from 11 s (32 atoms, 18 k-points) to 44 s (40 atoms, 24 k-points) on 16 vCPUs (AMD EPYC), summing to 59 min.", "r²SCAN DFPT permittivity and Born charges with their ground state (8 atoms, 120 k-points, 500-point k-mesh for the density and further k-points of its own for the field's response): 9.9 min on 4 vCPUs (AMD EPYC).", "phono3py and FourPhonon, phonon Boltzmann transport with three-phonon scattering and randomly sampled four-phonon processes, after a fit of force constants to given forces (8 atoms, 1,309 three-phonon q-points): 6.1 min on 16 vCPUs (AMD EPYC).", "Together these used 18 vCPU-hours."]}}